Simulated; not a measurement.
{"formula": "Fr2LiPuBr6", "space_group": "Fm-3m", "property": "refractive index and optical absorption", "method": {"name": "r²SCAN+rVV10 by independent particles, moved to HSE06's gap, without excitons, local fields, phonons or spin–orbit coupling", "program": "dft", "known_error": "We have no test on magnets, and in our tests on 54 other crystals with direct gaps over 1.2 eV, it missed the refractive index measured below the gap by 3% on average."}, "notes": ["Spin–orbit coupling, which is left out, splits a partly filled f shell, and may change the gap and this spectrum markedly.", "The onsets share the error of HSE06's gap. We have no test on such magnets, and in our tests on four magnetic dioxides of actinides HSE06 missed the measured gap by 0.3 eV on average.", "The remaining notes are on the crystal's structure and ground state.", "Nearly all the compounds of Fr from which the hull is built are copies of like elements' compounds, so a missing competing phase is likelier than usual.", "A partly filled 5f shell has several states in r²SCAN, and a calculation can end in one that is up to 0.1 eV per atom above the lowest, with another gap and another ranking of the magnetic orders.", "r²SCAN puts the filled 5f levels of plutonium too high and the empty ones too low, so the real gap may be much wider than r²SCAN's, as it was by 1.5 to 2 eV in our tests of three dioxides.", "With spin–orbit coupling a gap in r²SCAN+rVV10 is usually too narrow, so it needn't be nearer the real one than the gap without.", "r²SCAN+rVV10 can choose the wrong magnetic order, or give one to a crystal that really has none."], "caution": "Some of these results are doubtful; see the notes after them.", "structure": {"cell": {"a": 11.138}, "sites": [["Fr", "8c", 0.25, 0.25, 0.25], ["Li", "4a", 0, 0, 0], ["Pu", "4b", 0.5, 0.5, 0.5], ["Br", "24e", 0.2441, 0, 0]], "relaxed_in": "r²SCAN+rVV10", "starting_structure": "a guess, made by putting other elements into another crystal's structure, with its cell estimated from like compounds, by learned potentials and a fit to DFT's volumes"}, "values": {"refractive_index_at_long_wavelengths": 1.75, "electronic_permittivity": 3.07, "refractive_index_at_589_nm": 1.78, "abbe_number": 43, "onset_of_direct_absorption_at_1_per_μm_eV": 3.73, "onset_above_band_gap_eV": 0.37, "onset_of_direct_absorption_at_10_per_μm_eV": 5.84, "direct_absorption_at_589_nm_per_μm": 0, "efficiency_of_an_ideal_solar_cell_0.5_μm_thick_by_direct_absorption_percent": 0.3}, "ground_state": {"method": "r²SCAN+rVV10", "program": "dft", "energy_above_hull_meV_per_atom": 0, "magnetic_order": "ferromagnetic", "kind_of_order_is_decided_in_this_method": false}, "notes_on_the_results": {"notes": ["Every transition is moved up by 2.41 eV, which makes the least direct gap 3.49 eV, as in HSE06. The band gap in HSE06 is 3.36 eV, and without phonons nothing is absorbed between the two.", "The transition across r²SCAN+rVV10's least direct gap, at L, is forbidden or nearly so: its Kane energy 2|p|²/m is under 0.01 eV. No transition at that point up to 3.0 eV higher has a mean Kane energy of 1 eV.", "Some polarisation reaches 1 per μm at 3.71 eV, and at 3.88 eV all of them do, a spread of 0.17 eV. In between, the strongest absorption falls back to 0.46 per μm, at 3.83 eV.", "Up to 10 eV, the mean ε₂, smoothed by 0.1 eV, has peaks of 1.0 at 6.1 eV, 3.1 at 8.1 eV and 3.4 at 8.8 eV.", "The shift exceeds the gap that it corrects, so the strength of the absorption near the edge is uncertain. Where that absorption is strong, the index is uncertain too, even at long wavelengths. In a magnet one shift for all transitions is crude, and those within an ion's own shell, which colour many such crystals, are missing. Its magnetic order, with its orbitals, has less symmetry than the given structure, and so adds to any difference between polarisations. Domains, or warmth, would average that part out. With Pu, spin–orbit coupling could lower the edge by anything from almost nothing to about 1.2 eV, and no value from this spectrum is corrected for that. If p, d or f levels of Pu form a band edge, spin–orbit coupling mixes them, which can brighten a weak or forbidden transition, though not one that parity forbids, and can shrink the spread between polarisations. r²SCAN+rVV10 misplaces the f levels of Pu, so the transitions from or to them are unreliable.", "The order of its spins splits polarisations that the given structure makes alike, so the spread of the onsets is unsure, and the birefringence may owe something to that order.", "The remaining notes are on the crystal's structure and ground state.", "The ground state's moments on plutonium are the spins alone, without the orbital moments that spin–orbit coupling brings. The real moments on plutonium, and their order, may be quite different, or they may vanish.", "A distortion to a lower symmetry strains the crystal by up to 0.5% and shifts atoms by up to 0.02 Å, which is averaged out in the structure that is given."]}, "run_times": {"this_property": ["HSE06 single point with band energies, 2 runs (10 atoms, 3×3×3 k-mesh, bands at 6 k-points, spin-polarised): 5.6 to 6.2 min each on 32 vCPUs (Intel Xeon).", "PBEsol+U single point, 2 runs (10 atoms, 2×2×2 k-mesh, spin-polarised): 18 to 23 s each on 4 vCPUs (Intel Xeon).", "PBEsol+U search for the lowest filling of the orbitals (10 atoms, 2×2×2 k-mesh, spin-polarised, light settings): 2.6 min on 4 vCPUs (Intel Xeon).", "r²SCAN+rVV10 single point with independent-particle optics, 2 runs (10 atoms, 120 k-points, spin-polarised): 59 s (1 k-point for the optics, 30 empty bands) and 6.5 min (72 empty bands, k·p interpolation between the k-points) on 16 vCPUs (Intel Xeon).", "Together these used 8.5 vCPU-hours."]}}